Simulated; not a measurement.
{"formula": "La6Au2CN", "space_group": "P2_1/c", "property": "electric field gradients and quadrupole couplings", "method": {"name": "r²SCAN", "program": "dft", "known_error": "These runs use's own PAW data, which differ from the ground state's."}, "notes": ["The gradients are for atoms at rest. Vzz is the tensor's principal value of largest size. A coupling is the size of eQVzz/h, for the isotope's tabulated quadrupole moment Q (Stone, IAEA, INDC(NDS)-0833, 2021). A site's number counts its element's sites in the structure's order.", "Spin–orbit coupling is left out, which can move the gradients at and beside Au. In our tests it moved some heavy elements' by next to nothing, and Bi's in Bi₂Se₃ by over half."], "caution": "Some of these results are doubtful; see the notes after them.", "structure": {"cell": {"a": 7.045, "b": 7.327, "c": 12.344, "beta": 124.51}, "sites": [["La", "4e", 0.153, 0.0271, 0.2498], ["La", "4e", 0.253, 0.709, 0.0489], ["La", "4e", 0.3464, 0.2119, 0.0492], ["Au", "4e", 0.2783, 0.0584, 0.752], ["C", "2a", 0, 0, 0], ["N", "2d", 0.5, 0, 0.5]], "relaxed_in": "r²SCAN", "starting_structure": "a calculated one from the Alexandria database"}, "values": {"sites": {"La1": {"Vzz_1e21_V_per_m2": -23.6, "asymmetry": 0.5, "isotope": "139La", "quadrupole_coupling_size_MHz": 118, "highest_NQR_line_MHz": 24.5}, "La2": {"Vzz_1e21_V_per_m2": -26.3, "asymmetry": 0.26, "isotope": "139La", "quadrupole_coupling_size_MHz": 131, "highest_NQR_line_MHz": 27.9}, "La3": {"Vzz_1e21_V_per_m2": -26.1, "asymmetry": 0.26, "isotope": "139La", "quadrupole_coupling_size_MHz": 130, "highest_NQR_line_MHz": 27.6}, "Au": {"Vzz_1e21_V_per_m2": 6.2, "asymmetry": 0.17, "Vzz_axis": "at 67° to its shortest bond (to La)", "isotope": "197Au", "quadrupole_coupling_size_MHz": 82.0, "highest_NQR_line_MHz": 41.2}, "C": {"Vzz_1e21_V_per_m2": -0.37, "asymmetry": 0.69}, "N": {"Vzz_1e21_V_per_m2": -0.64, "asymmetry": 0.22, "isotope": "14N", "quadrupole_coupling_size_MHz": 0.318, "highest_NQR_line_MHz": 0.256}}}, "ground_state": {"method": "r²SCAN", "program": "dft", "energy_above_hull_meV_per_atom": 15, "magnetic_order": "none"}, "notes_on_the_results": {"notes": ["By Löwdin's projections in the DFT code, Au's d orbitals hold 9.53 electrons, and dxy + dx²−y² − (dxz + dyz)/2 − dz² is 0.00, with z along the axis of Vzz. These counts move charge from anions to cations, so they compare only between sites with like neighbours, and to about 0.03 electron. A positive imbalance makes Vzz more positive, but uneven p orbitals, which aren't counted, often outweigh it.", "The gradient at Au is less sure than the known error says. Those of linear gold(I) were 11 to 38% too small, and those of square-planar gold(III) up to 1.9 mm/s off, most of all where the measured one is near zero.", "At La1, La2, La3, C and N, a coarser mesh of k-points may change the gradient by up to a quarter, or by 0.04 × 10²¹ V/m² where it is small."]}, "run_times": {"this_property": ["r²SCAN single point with electric field gradients (20 atoms, 378 k-points): 51 s on 16 vCPUs (Intel Xeon).", "r²SCAN single point with electric field gradients on a coarser k-mesh as a check (20 atoms, 200 k-points): 3.8 min on 4 vCPUs (Intel Xeon).", "r²SCAN single point (20 atoms, 200 k-points): 42 s on 16 vCPUs (AMD EPYC).", "Together these used 40 vCPU-minutes."]}}